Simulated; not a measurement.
{"formula": "Ce3Am2O10", "space_group": "C2/m", "property": "relaxed structure and formation energy", "method": {"name": "r²SCAN", "program": "dft", "known_error": "On compounds of Pa to Cm in our tests, with or without rVV10, it missed over 50 measured formation enthalpies by 0.07 to 0.08 eV per atom and 147 volumes by 2.2% on average."}, "notes": ["DFT took every step of the relaxation. No distortion of lower symmetry was looked for, except any that an order of spins or orbitals brings, so the crystal may be unstable against one.", "The values with spin–orbit coupling rest on a further run, with no atom moved and the spins started along c. All the others leave it out. With Pa to Cm we haven't tested the coupling's effect on the formation energy against measurement, and it can differ much between functionals and between programs.", "The hull is built from a list of measured and predicted phases of these elements, in the same method. Most of those were relaxed by a learned potential and then loosely by DFT, which in a few left the potential's cell as it was.", "In our tests the cohesive energies of Th to Cm missed by up to 1 eV per atom.", "The density takes Am's mass number as 243.", "A label such as Ce1 counts that element's sites, in the structure's order.", "The formation energy is relative to fcc Ce, distorted double hcp Am (antiferromagnetic in r²SCAN, unlike the real metal) and O₂ molecules.", "Our list of phases has no other structure of this formula, so none was compared.", "Nearly all the compounds of Am from which the hull is built are copies of like elements' compounds, so a missing competing phase is likelier than usual.", "A partly filled 5f shell has several states in r²SCAN, and a calculation can end in one that is up to 0.1 eV per atom above the lowest, with another gap and another ranking of the magnetic orders. In our tests against measurement, r²SCAN bound trivalent americium too weakly, by about 0.8 eV for each Am atom, and tetravalent by 0.4. So it can make americium divalent where it really isn't.", "The moments on americium are the spins alone, without the orbital moment. In trivalent americium, the usual kind, the orbital moment cancels the spin, so americium may really have no moment.", "Americium has no stable isotope, so this crystal is radioactive.", "r²SCAN can choose the wrong magnetic order, or give one to a crystal that really has none."], "caution": "Some of these results are doubtful; see the notes after them.", "structure": {"cell": {"a": 12.104, "b": 5.415, "c": 8.585, "beta": 134.96}, "sites": [["Ce", "2a", 0, 0, 0], ["Ce", "4i", 0.4007, 0, 0.6004], ["Am", "4i", 0.2, 0, 0.8], ["O", "4h", 0, 0.2467, 0.5], ["O", "8j", 0.1018, 0.2502, 0.9005], ["O", "8j", 0.2003, 0.2515, 0.2994]], "relaxed_in": "r²SCAN", "before_relaxation": {"source": "a guess, made by putting other elements into another crystal's structure, with its cell estimated from like compounds, by learned potentials and a fit to DFT's volumes", "left_out_as_compressed": true, "compared_with": "the relaxed cell, which is over 3% larger"}}, "values": {"formation_energy_eV_per_atom": -3.455, "energy_above_hull_meV_per_atom": 13, "cohesive_energy_eV_per_atom": 6.45, "band_gap_eV": 0.72, "gap_is_direct": true, "least_direct_gap_eV": 0.72, "density_g_per_cm3": 8.9, "volume_Å3_per_atom": 13.27, "magnetic_order": "antiferromagnetic", "kind_of_order_is_decided_in_this_method": false, "net_moment_μB_per_formula_unit": 0.0, "formation_energy_with_spin_orbit_eV_per_atom": -3.511, "band_gap_with_spin_orbit_eV": 0.66, "dimensions_of_bonding": 3, "is_polar": false, "nearest_neighbours_Å": {"Am–O": 2.33, "Ce–O": 2.35}, "neighbours": {"Ce1": "8 O (4 at 2.35 and 4 at 2.36 Å) [CeO₈ cube]", "Ce2": "8 O (6 at 2.35 and 2 at 2.36 Å) [CeO₈ cube]", "Am": "8 O (4 at 2.33 and 4 at 2.34 Å) [AmO₈ cube]", "O1": "2 Am at 2.34 Å and 2 Ce at 2.35 Å", "O2": "2 Am at 2.33 and 2.34 Å and 2 Ce at 2.35 and 2.36 Å", "O3": "1 Am at 2.33 Å and 3 Ce (2 at 2.35 and 1 at 2.36 Å)"}, "shortest_distances_of_other_pairs_Å": {"Ce–Ce": 3.82, "Ce–Am": 3.82, "Am–Am": 3.84}, "lowest_mixture_of_other_formulas": [{"formula": "CeO2", "space_group": "Fm-3m", "share_of_atoms": 0.6, "formation_energy_eV_per_atom": -3.718, "structure_is_from": "the Materials Project"}, {"formula": "AmO2", "space_group": "Fm-3m", "share_of_atoms": 0.4, "formation_energy_eV_per_atom": -3.092}], "energy_above_that_mixture_meV_per_atom": 13}, "notes_on_the_results": {"notes": ["Through its 8 O, each Ce shares edges with 6 Ce and 6 Am. Through its 8 O, Am shares edges with 9 Ce and 3 Am.", "The relaxed crystal is itself among the listed phases, one built by analogy with a form of Nd₃U₂O₁₀.", "The magnetic order is undecided, since the lowest states are too close to rank with confidence.", "The gap depends on the order: in r²SCAN and on the same k-points, another state, with a net moment of 10.0 μB per formula unit, has a gap that is 0.37 eV narrower.", "A distortion to a lower symmetry strains the crystal by up to 1.4% and shifts atoms by up to 0.09 Å, which is averaged out in the structure that is given. Before that averaging, Am has 8 O at 2.26 to 2.42 Å.", "The band gap is direct, at the zone-boundary point k = (0.5, 0.5, 0). r²SCAN puts the filled 5f levels of americium too high and the empty ones too low, so the real gap may be much wider than r²SCAN's, as it was by 1.5 to 2 eV in our tests of three dioxides. Here k is in the reciprocal axes of the conventional cell.", "Spin–orbit coupling changes the gap by at most a third, and on average narrows the direct gaps by under a third of the least one, so the bands are taken not to be inverted by it."]}, "run_times": {"relaxation_and_ground_state": ["r²SCAN single point (15 atoms, 45 k-points, spin-polarised): 2.0 min on 4 vCPUs (Intel Xeon).", "r²SCAN single point, 22 runs (spin-polarised): from 27 s (30 atoms, 48 k-points, light settings) to 16 min (30 atoms, 240 k-points) on 16 vCPUs, summing to 62 min.", "r²SCAN relaxation, 3 runs (spin-polarised): from 4.8 min (15 atoms, 245 k-points, 8 steps) to 74 min (30 atoms, 240 k-points, 16 steps) on 16 vCPUs (Intel Xeon), summing to 1.7 h.", "r²SCAN single point with band energies, 3 runs (15 atoms, spin-polarised): from 84 s (80 k-points, bands at 12 k-points) to 3.6 min (252 k-points, bands at 325 k-points) on 16 vCPUs (Intel Xeon), summing to 7.8 min.", "r²SCAN+SOC single point with band energies, 2 runs (15 atoms, 80 k-points): 7.4 min (bands at 12 k-points) and 22 min (with a search for the band edges over many further k-points) on 16 vCPUs (Intel Xeon).", "Together these used 54 vCPU-hours."]}}